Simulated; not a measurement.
{"formula": "NH4Ga(NH3)F4", "space_group": "C2/m", "property": "electric field gradients and quadrupole couplings", "method": {"name": "r²SCAN+rVV10", "program": "dft", "known_error": "In our tests on 74 crystals, 83 quadrupole couplings of various elements lay typically 10% from the measured ones, and within 25% four times in five, though small ones can be far off."}, "notes": ["The gradients are for atoms at rest. Vzz is the tensor's principal value of largest size. A coupling is the size of eQVzz/h, for the isotope's tabulated quadrupole moment Q (Stone, IAEA, INDC(NDS)-0833, 2021). A site's number counts its element's sites in the structure's order.", "Our tests had no ²H, and no ¹⁴N in a molecule. Where water or a CH₃, NH₃ or NH₄ group turns, a measured coupling is an average, and can be far smaller.", "The remaining notes are on the crystal's structure and ground state.", "The gap in r²SCAN+rVV10 is typically 20 to 30% too narrow, by our tests."], "values": {"sites": {"Ga1": {"Vzz_1e21_V_per_m2": 11.8, "asymmetry": 0.22, "Vzz_axis": "towards a neighbouring F", "isotope": "69Ga", "quadrupole_coupling_size_MHz": 49.0, "highest_NQR_line_MHz": 24.7}, "Ga2": {"Vzz_1e21_V_per_m2": 4.41, "asymmetry": 0.09, "Vzz_axis": "towards a neighbouring F", "isotope": "69Ga", "quadrupole_coupling_size_MHz": 18.2, "highest_NQR_line_MHz": 9.13}, "N1": {"Vzz_1e21_V_per_m2": -4.15, "asymmetry": 0.13, "isotope": "14N", "quadrupole_coupling_size_MHz": 2.05, "highest_NQR_line_MHz": 1.6}, "N2": {"Vzz_1e21_V_per_m2": 0.77, "asymmetry": 0.43, "isotope": "14N", "quadrupole_coupling_size_MHz": 0.381, "highest_NQR_line_MHz": 0.326}, "H1": {"Vzz_1e21_V_per_m2": 3.48, "asymmetry": 0.06, "isotope": "2H", "quadrupole_coupling_size_MHz": 0.24, "highest_NQR_line_MHz": 0.184}, "H2": {"Vzz_1e21_V_per_m2": 3.5, "asymmetry": 0.04, "isotope": "2H", "quadrupole_coupling_size_MHz": 0.242, "highest_NQR_line_MHz": 0.184}, "H3": {"Vzz_1e21_V_per_m2": 3.08, "asymmetry": 0.05, "isotope": "2H", "quadrupole_coupling_size_MHz": 0.213, "highest_NQR_line_MHz": 0.162}, "H4": {"Vzz_1e21_V_per_m2": 3.06, "asymmetry": 0.02, "isotope": "2H", "quadrupole_coupling_size_MHz": 0.212, "highest_NQR_line_MHz": 0.16}, "H5": {"Vzz_1e21_V_per_m2": 3.2, "asymmetry": 0.07, "isotope": "2H", "quadrupole_coupling_size_MHz": 0.221, "highest_NQR_line_MHz": 0.17}, "F1": {"Vzz_1e21_V_per_m2": 9.04, "asymmetry": 0.12}, "F2": {"Vzz_1e21_V_per_m2": 10.5, "asymmetry": 0.34}, "F3": {"Vzz_1e21_V_per_m2": 8.89, "asymmetry": 0.08}}}, "structure": {"cell": {"a": 10.139, "b": 6.488, "c": 7.386, "beta": 115.85}, "sites": [["Ga", "2a", 0, 0, 0], ["Ga", "2c", 0, 0, 0.5], ["N", "4i", 0.2115, 0, 0.0472], ["N", "4i", 0.376, 0, 0.6507], ["H", "4i", 0.2214, 0, 0.916], ["H", "4i", 0.4045, 0, 0.5351], ["H", "4i", 0.4636, 0, 0.7898], ["H", "8j", 0.1868, 0.3731, 0.3589], ["H", "8j", 0.2353, 0.3741, 0.8701], ["F", "4g", 0, 0.2862, 0], ["F", "4i", 0.0777, 0, 0.3018], ["F", "8j", 0.1355, 0.2061, 0.6455]], "relaxed_in": "r²SCAN+rVV10", "starting_structure": "a calculated one from the Materials Project"}, "ground_state": {"method": "r²SCAN+rVV10", "program": "dft", "energy_above_hull_meV_per_atom": 4, "magnetic_order": "none"}, "notes_on_the_results": {"notes": ["By Löwdin's projections, Ga1's p orbital along the axis of Vzz holds 0.33 electrons, and the two across it 0.40 each on average; Ga2's p orbital along the axis of Vzz holds 0.37 electrons, and the two across it 0.37 each on average. These counts move charge from anions to cations, so they compare only between sites with like neighbours, and to about 0.03 electron. In our tests an imbalance of under 0.2 electron followed the gradient poorly."]}, "run_times": {"this_property": ["r²SCAN+rVV10 single point with electric field gradients (28 atoms, 180 k-points): 9 s on 16 vCPUs (AMD EPYC).", "r²SCAN+rVV10 single point (28 atoms, 180 k-points): 13 s on 16 vCPUs (AMD EPYC).", "Together these used 5.9 vCPU-minutes."]}}